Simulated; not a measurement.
{"formula": "Ag6AuSb", "space_group": "P-1", "property": "relaxed structure and formation energy", "method": {"name": "r²SCAN", "program": "dft", "known_error": "On alloys and other crystals with few anions or none in our tests, it missed measured formation enthalpies by 0.05 eV per atom and volumes by 1.5% on average. Its competing phases and elements may have used any of our builds. Put on one zero, their energies agreed within 0.13 meV per atom in nine of ten, but about one magnetic run in fifty ended in another state."}, "notes": ["The values with spin–orbit coupling rest on a further run, with no atom moved. All the others leave it out.", "The hull is built from a list of measured and predicted phases of these elements, in the same method. Most of those were relaxed by a learned potential and then loosely by DFT, which in a few left the potential's cell as it was.", "In our tests the cohesive energies of 22 transition metals missed by 0.4 eV per atom on average, and a compound carries its elements' errors in proportion.", "The states at the Fermi level are averaged over about 0.1 eV.", "A label such as Ag1 counts that element's sites, in the structure's order.", "The crystal's structure is within 0.1 Å of space group R-3.", "The formation energy is relative to fcc Ag, fcc Au and rhombohedral Sb."], "structure": {"cell": {"a": 5.337, "b": 5.346, "c": 5.353, "alpha": 94.46, "beta": 94.7, "gamma": 94.89}, "sites": [["Ag", "2i", 0.0336, 0.4575, 0.7523], ["Ag", "2i", 0.2478, 0.9647, 0.5445], ["Ag", "2i", 0.4574, 0.7519, 0.0342], ["Au", "1a", 0, 0, 0], ["Sb", "1h", 0.5, 0.5, 0.5]], "relaxed_in": "r²SCAN", "before_relaxation": {"source": "a calculated one from the Alexandria database", "space_group": "P-1", "cell": {"a": 5.223, "b": 5.442, "c": 5.564, "alpha": 92.28, "beta": 96.44, "gamma": 96.13}, "sites": [["Ag", "2i", 0.0248, 0.4621, 0.7551], ["Ag", "2i", 0.2491, 0.951, 0.5655], ["Ag", "2i", 0.4721, 0.749, 0.0326], ["Au", "1a", 0, 0, 0], ["Sb", "1h", 0.5, 0.5, 0.5]]}}, "values": {"formation_energy_eV_per_atom": 0.063, "energy_above_hull_meV_per_atom": 95, "cohesive_energy_eV_per_atom": 2.84, "band_gap_eV": 0.0, "states_at_fermi_level_per_eV_per_atom": 0.22, "unenhanced_sommerfeld_coefficient_mJ_per_K2_per_mol_of_atoms": 0.52, "density_g_per_cm3": 10.62, "volume_Å3_per_atom": 18.89, "magnetic_order": "none", "formation_energy_with_spin_orbit_eV_per_atom": 0.067, "band_gap_with_spin_orbit_eV": 0.0, "states_at_fermi_level_with_spin_orbit_per_eV_per_atom": 0.22, "dimensions_of_bonding": 3, "is_polar": false, "nearest_neighbours_Å": {"Ag–Ag": 2.71, "Ag–Au": 2.87, "Ag–Sb": 2.93}, "neighbours": {"Ag1": "8 Ag at 2.71 to 3.19 Å, 2 Au at 2.87 and 3.12 Å and 2 Sb at 2.93 and 3.08 Å", "Ag2": "8 Ag at 2.71 to 3.20 Å, 2 Au at 2.87 and 3.13 Å and 2 Sb at 2.93 and 3.09 Å", "Ag3": "8 Ag at 2.71 to 3.20 Å, 2 Au at 2.88 and 3.11 Å and 2 Sb at 2.93 and 3.10 Å", "Au": "12 Ag at 2.87 to 3.13 Å [distorted icosahedron]", "Sb": "12 Ag at 2.93 to 3.10 Å [distorted icosahedron]"}, "lowest_mixture_of_other_formulas": [{"formula": "Ag8Au", "space_group": "I4/mmm", "share_of_atoms": 0.675, "formation_energy_eV_per_atom": -0.03, "structure_is_from": "Alexandria"}, {"formula": "Ag3Au", "space_group": "Pm-3m", "share_of_atoms": 0.2, "formation_energy_eV_per_atom": -0.059, "structure_is_from": "the Materials Project"}, {"formula": "Sb", "share_of_atoms": 0.125}], "energy_above_that_mixture_meV_per_atom": 95}, "notes_on_the_results": {"notes": ["DFT reaches this structure both by itself and after a learned potential has taken the relaxation's first steps. No distortion of lower symmetry was looked for, except any that an order of spins or orbitals brings, so the crystal may be unstable against one.", "Another structure of this formula, one from Alexandria in space group P4/mmm, lies 50 meV per atom below the crystal. That structure has a formation energy of 0.013 eV per atom and 18.3 Å³ per atom, and is listed with 8 atoms in its primitive cell. On its own mesh of k-points, that structure's gap is zero in r²SCAN.", "No lower state came from starting with parallel spins."]}, "run_times": {"relaxation_and_ground_state": ["The learned potential PET-MAD, first guess at the structure, which DFT may not use (8 atoms): 13 s on 4 vCPUs (AMD EPYC).", "r²SCAN single point, 3 runs (8 atoms): from 26 s (60 k-points, spin-polarised) to 29 s (240 k-points, light settings) on 4 vCPUs (Intel Xeon), summing to 83 s.", "r²SCAN single point, 3 runs (8 atoms): from 10 s (240 k-points, spin-polarised, light settings) to 21 s (600 k-points) on 16 vCPUs (Intel Xeon), summing to 45 s.", "r²SCAN relaxation, 3 runs (8 atoms): from 14 s (112 k-points, 6 steps) to 55 s (600 k-points, 7 steps) on 16 vCPUs (Intel Xeon), summing to 92 s.", "r²SCAN single point with band energies (8 atoms, 320 k-points, bands at 724 k-points): 42 s on 16 vCPUs (Intel Xeon).", "r²SCAN single point with density of states (8 atoms, 126 k-points, 1,008-point k-mesh for the density of states): 11 s on 16 vCPUs (Intel Xeon).", "r²SCAN+SOC single point with density of states (8 atoms, 126 k-points, 1,008-point k-mesh for the density of states): 77 s on 16 vCPUs (Intel Xeon).", "Together these used 78 vCPU-minutes."]}}